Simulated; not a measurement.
{"formula": "Mg7In2Ga", "space_group": "P3m1", "property": "relaxed structure and formation energy", "method": {"name": "r²SCAN", "program": "dft", "known_error": "On alloys and other crystals with few anions or none in our tests, it missed measured formation enthalpies by 0.05 eV per atom and volumes by 1.5% on average. Its competing phases and elements may have used any of our builds. Put on one zero, their energies agreed within 0.13 meV per atom in nine of ten, but about one magnetic run in fifty ended in another state."}, "notes": ["A learned potential took the relaxation's first steps, and DFT finished it. No distortion of lower symmetry was looked for, except any that an order of spins or orbitals brings, so the crystal may be unstable against one.", "The hull is built from a list of measured and predicted phases of these elements, in the same method. Most of those were relaxed by a learned potential and then loosely by DFT, which in a few left the potential's cell as it was.", "The states at the Fermi level are averaged over about 0.1 eV.", "A label such as Mg1 counts that element's sites, in the structure's order.", "The formation energy is relative to hcp Mg, tetragonal In and α-Ga.", "Our list of phases has no other structure of this formula, so none was compared."], "structure": {"cell": {"a": 4.798, "c": 11.667}, "sites": [["Mg", "1a", 0, 0, 0], ["Mg", "1a", 0, 0, 0.2536], ["Mg", "1a", 0, 0, 0.5155], ["Mg", "1b", "1/3", "2/3", 0.1442], ["Mg", "1b", "1/3", "2/3", 0.677], ["Mg", "1c", "2/3", "1/3", 0.347], ["Mg", "1c", "2/3", "1/3", 0.847], ["In", "1a", 0, 0, 0.7583], ["In", "1b", "1/3", "2/3", 0.4144], ["Ga", "1c", "2/3", "1/3", 0.0963]], "relaxed_in": "r²SCAN", "before_relaxation": {"source": "a calculated one from the Alexandria database", "space_group": "P3m1", "cell": {"a": 4.84, "c": 11.75}, "sites": [["Mg", "1a", 0, 0, 0], ["Mg", "1a", 0, 0, 0.2522], ["Mg", "1a", 0, 0, 0.5154], ["Mg", "1b", "1/3", "2/3", 0.1411], ["Mg", "1b", "1/3", "2/3", 0.6769], ["Mg", "1c", "2/3", "1/3", 0.3461], ["Mg", "1c", "2/3", "1/3", 0.848], ["In", "1a", 0, 0, 0.7584], ["In", "1b", "1/3", "2/3", 0.4133], ["Ga", "1c", "2/3", "1/3", 0.0973]]}}, "values": {"formation_energy_eV_per_atom": -0.087, "energy_above_hull_meV_per_atom": 47, "cohesive_energy_eV_per_atom": 2.05, "band_gap_eV": 0.0, "states_at_fermi_level_per_eV_per_atom": 0.32, "unenhanced_sommerfeld_coefficient_mJ_per_K2_per_mol_of_atoms": 0.76, "density_g_per_cm3": 3.35, "volume_Å3_per_atom": 23.26, "magnetic_order": "none", "dimensions_of_bonding": 3, "is_polar": true, "nearest_neighbours_Å": {"Mg–In": 2.82, "Mg–Ga": 2.83, "Mg–Mg": 2.96}, "neighbours": {"Mg1": "1 In at 2.82 Å, 7 Mg (1 at 2.96, 3 at 3.24 and 3 at 3.30 Å) and 3 Ga at 2.99 Å", "Mg2": "8 Mg at 2.96 to 3.06 Å, 3 Ga at 3.32 Å and 3 In at 3.35 Å", "Mg3": "4 In (1 at 2.83 and 3 at 3.01 Å) and 7 Mg (1 at 3.06, 3 at 3.35 and 3 at 3.40 Å)", "Mg4": "3 Ga at 2.83 Å, 6 Mg (3 at 3.05 and 3 at 3.24 Å) and 1 In at 3.15 Å", "Mg5": "4 In (3 at 2.93 and 1 at 3.06 Å) and 6 Mg (3 at 3.35 and 3 at 3.41 Å)", "Mg6": "3 In at 2.88 Å, 1 Ga at 2.93 Å and 6 Mg (3 at 2.98 and 3 at 3.40 Å)", "Mg7": "1 Ga at 2.91 Å, 3 In at 2.96 Å and 6 Mg (3 at 3.30 and 3 at 3.41 Å)", "In1": "8 Mg at 2.82 to 2.96 Å [cube]", "In2": "11 Mg at 2.88 to 3.35 Å", "Ga": "11 Mg at 2.83 to 3.32 Å"}, "lowest_mixture_of_other_formulas": [{"formula": "Mg6In2Ga", "space_group": "P-62m", "share_of_atoms": 0.54, "formation_energy_eV_per_atom": -0.145, "structure_is_from": "Alexandria"}, {"formula": "Mg3In", "space_group": "Pm-3m", "share_of_atoms": 0.32, "formation_energy_eV_per_atom": -0.111, "structure_is_from": "the Materials Project"}, {"formula": "Mg5Ga2", "space_group": "Ibam", "share_of_atoms": 0.14, "formation_energy_eV_per_atom": -0.142, "structure_is_from": "the Materials Project"}], "energy_above_that_mixture_meV_per_atom": 47}, "notes_on_the_results": {"notes": ["No moments survive from a start with parallel spins."]}, "run_times": {"relaxation_and_ground_state": ["The learned potential PET-MAD, first guess at the structure, which DFT may not use (10 atoms): 14 s on 4 vCPUs (AMD EPYC).", "r²SCAN single point, 4 runs (10 atoms): from 9 s (144 k-points, light settings) to 24 s (540 k-points) on 4 vCPUs (AMD EPYC), summing to 64 s.", "r²SCAN relaxation (10 atoms, 243 k-points, 4 steps): 10 s on 16 vCPUs (AMD EPYC).", "r²SCAN single point with band energies (10 atoms, 243 k-points, bands at 139 k-points): 14 s on 16 vCPUs (AMD EPYC).", "Together these used 12 vCPU-minutes."]}}